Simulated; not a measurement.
{"formula": "Pb3MgBr8", "space_group": "R-3m", "property": "relaxed structure and formation energy", "method": {"name": "r²SCAN+rVV10", "program": "dft", "known_error": "On layered crystals in our tests, it missed measured formation enthalpies by 0.08 eV per atom and volumes by 1.9% on average. Its competing phases and elements may have used any of our builds. Put on one zero, their energies agreed within 0.13 meV per atom in nine of ten, but about one magnetic run in fifty ended in another state."}, "notes": ["A learned potential took the relaxation's first steps, and DFT finished it. No distortion of lower symmetry was looked for, except any that an order of spins or orbitals brings, so the crystal may be unstable against one.", "The values with spin–orbit coupling rest on a further run, with no atom moved. All the others leave it out. In our tests on four compounds of Pb, formation energies lay 0.12 eV per atom below measured enthalpies on average without the coupling, and 0.03 below with it.", "The hull is built from a list of measured and predicted phases of these elements, in the same method. Most of those were relaxed by a learned potential and then loosely by DFT, which in a few left the potential's cell as it was.", "Without spin–orbit coupling, which lowers free atoms of Tl, Pb, Bi and Po, the cohesive energy is too high.", "A label such as Br1 counts that element's sites, in the structure's order.", "The formation energy is relative to fcc Pb, hcp Mg and solid Br₂.", "Our list of phases has no other structure of this formula, so none was compared.", "Without spin–orbit coupling, the gap in r²SCAN+rVV10 of a halide of Tl or Pb is typically about 10% too narrow.", "With spin–orbit coupling a gap in r²SCAN+rVV10 is usually too narrow, so it needn't be nearer the real one than the gap without."], "values": {"formation_energy_eV_per_atom": -1.171, "energy_above_hull_meV_per_atom": 48, "cohesive_energy_eV_per_atom": 3.09, "band_gap_eV": 3.18, "gap_is_direct": false, "least_direct_gap_eV": 3.22, "density_g_per_cm3": 5.31, "volume_Å3_per_atom": 33.46, "magnetic_order": "none", "formation_energy_with_spin_orbit_eV_per_atom": -1.1, "band_gap_with_spin_orbit_eV": 2.69, "least_direct_gap_with_spin_orbit_eV": 2.71, "dimensions_of_bonding": 2, "is_polar": false, "nearest_neighbours_Å": {"Mg–Br": 2.72, "Pb–Br": 3.0}, "neighbours": {"Pb": "6 Br (2 at 3.00 and 4 at 3.04 Å) [PbBr₆ octahedron, angles 78 to 102°]", "Mg": "6 Br at 2.72 Å [MgBr₆ octahedron]", "Br1": "3 Pb at 3.00 Å", "Br2": "1 Mg at 2.72 Å and 2 Pb at 3.04 Å"}, "lowest_mixture_of_other_formulas": [{"formula": "PbBr2", "space_group": "Pnma", "share_of_atoms": 0.75, "formation_energy_eV_per_atom": -1.055, "structure_is_from": "the Materials Project"}, {"formula": "MgBr2", "space_group": "P-3m1", "share_of_atoms": 0.25, "formation_energy_eV_per_atom": -1.71, "structure_is_from": "the Materials Project"}], "energy_above_that_mixture_meV_per_atom": 48}, "structure": {"cell": {"a": 8.564, "c": 18.965}, "sites": [["Pb", "9d", 0.5, 0, 0.5], ["Mg", "3b", 0, 0, 0.5], ["Br", "6c", 0, 0, 0.2567], ["Br", "18h", 0.1498, 0.8502, 0.5828]], "relaxed_in": "r²SCAN+rVV10", "before_relaxation": {"source": "a calculated one from the Alexandria database", "space_group": "R-3m", "cell": {"a": 8.684, "c": 20.744}, "sites": [["Pb", "9d", 0.5, 0, 0.5], ["Mg", "3b", 0, 0, 0.5], ["Br", "6c", 0, 0, 0.2501], ["Br", "18h", 0.1494, 0.8506, 0.5758]]}}, "notes_on_the_results": {"notes": ["Through its 6 Br, Pb shares edges with 4 Pb and 2 Mg. Through its 6 Br, Mg shares edges with 6 Pb.", "The strongest bonds, judged by their lengths, form layers, and the shortest contact between those is Br–Br at 3.77 Å.", "No moments survive from a start with parallel spins.", "The band gap is indirect, from the zone-boundary point k = (0, 0.5, 1) to a point near k = (0, 0, 0.9). The least direct gap lies at the zone-boundary point k = (0, 0, 1.5). Here k is in the reciprocal axes of the conventional cell."]}, "run_times": {"relaxation_and_ground_state": ["The learned potential PET-MAD, first guess at the structure, which DFT may not use (12 atoms): 14 s on 4 vCPUs (AMD EPYC).", "r²SCAN+rVV10 single point, 2 runs (12 atoms, 3×3×3 k-mesh): 6 s and 9 s (spin-polarised) on 4 vCPUs.", "r²SCAN+rVV10 relaxation (12 atoms, 3×3×3 k-mesh, 6 steps): 14 s on 4 vCPUs (Intel Xeon).", "r²SCAN+rVV10 relaxation (12 atoms, 98 k-points, 2 steps): 4 s on 16 vCPUs (AMD EPYC).", "r²SCAN+rVV10 single point with band energies (12 atoms, 3×3×3 k-mesh, bands at 36 k-points): 7 s on 16 vCPUs (Intel Xeon).", "r²SCAN+rVV10 single point with band energies (12 atoms, 3×3×3 k-mesh, bands at 17 k-points): 10 s on 4 vCPUs (Intel Xeon).", "r²SCAN+rVV10+SOC single point with band energies, 2 runs (12 atoms, 3×3×3 k-mesh): 7 s (bands at 9 k-points) and 9 s (with a search for the band edges over many further k-points) on 16 vCPUs.", "Together these used 11 vCPU-minutes."]}}